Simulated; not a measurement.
{"formula": "BiCd2HfO6", "space_group": "R3", "property": "plasma frequency and Fermi velocity", "method": {"name": "r²SCAN", "program": "The DFT code and BoltzTraP2 26.3.1", "known_error": "In our tests on 28 metals, its plasma frequencies missed the measured ones by 13% in the median and were mostly too high, most of all in the magnets Fe and FeSn, at 1.7 and 2.6 times the measured."}, "notes": ["BoltzTraP2 interpolated the bands from 294 irreducible k-points. The sums over the Fermi surface are at 300 K, without spin–orbit coupling. The plasma frequency is Drude's, unscreened. All electrons are taken to have one mean free path λ, which isn't calculated. Correlations that make electrons heavier are left out.", "These are the figures of the magnetic order that is given, and can change much with that order.", "The remaining notes are on the crystal's structure and ground state.", "Without a U, r²SCAN can turn an insulating oxide or halide with moments into a metal.", "r²SCAN can give a metal moments that are too large, or that the real one lacks, and can choose the wrong order."], "caution": "Some of these results are doubtful; see the notes after them.", "structure": {"cell": {"a": 5.664, "c": 14.729}, "sites": [["Bi", "3a", 0, 0, 0], ["Cd", "3a", 0, 0, 0.2232], ["Cd", "3a", 0, 0, 0.7232], ["Hf", "3a", 0, 0, 0.5012], ["O", "9b", 0.0057, 0.6244, 0.7676], ["O", "9b", 0.024, 0.2974, 0.5968]], "relaxed_in": "r²SCAN", "starting_structure": "a calculated one from the Alexandria database"}, "values": {"plasma_frequency_eV": 1.07, "rms_fermi_velocity_1e5_m_per_s": 2.01, "resistivity_times_mean_free_path_1e-16_ohm_m2": 96.0, "lowest_plasma_frequency_eV": 1.06, "highest_plasma_frequency_eV": 1.08, "resistivity_times_mean_free_path_along_best_axis_1e-16_ohm_m2": 89.3, "resistivity_times_mean_free_path_along_worst_axis_1e-16_ohm_m2": 99.7, "spin_polarisation_of_current_percent": -31}, "ground_state": {"method": "r²SCAN", "program": "dft", "energy_above_hull_meV_per_atom": 70, "magnetic_order": "ferromagnetic", "kind_of_order_is_decided_in_this_method": false}, "notes_on_the_results": {"notes": ["The plasma frequency is 1.06 eV in the ab plane and 1.08 along c, with a root mean square of 1.07.", "The resistivity times λ is 99.7 × 10⁻¹⁶ Ω m² in the ab plane and 89.3 along c, with a harmonic mean of 96.0.", "The mean plasma frequency is 0.62 eV for the majority spin and 0.86 eV for the minority spin, which add in squares. In these sums the two spins have 0.09 and 0.06 states per eV and atom, with root-mean-square velocities of 1.51 and 2.61 × 10⁵ m/s. With one relaxation time, the current's spin polarisation is 31%, in favour of the minority spin.", "In this method it has few carriers, whose number rests on a slight overlap of the bands, so these figures are only rough.", "The remaining notes are on the crystal's structure and ground state.", "The magnetic order is undecided, since no order with opposed spins was tried.", "By the formula's charges, its Bi has a partly filled s shell, so in the real crystal those ions may split into two valences, and have no moments. In our tests the lowest forms of BaBiO₃, SrBiO₃ and BiO₂ had two Bi sites and no moments."]}, "run_times": {"this_property": ["r²SCAN single point with band energies, 3 runs (10 atoms, 9×9×9 k-mesh, spin-polarised): from 56 s (bands at 90 k-points) to 97 s (bands at 320 k-points) on 16 vCPUs (Intel Xeon), summing to 3.6 min.", "BoltzTraP2, band interpolation and Boltzmann transport, 2 runs (10 atoms, 2 bands): 2 s (90 irreducible k-points) and 3 s (294 irreducible k-points) on 4 vCPUs (AMD EPYC).", "Together these used 58 vCPU-minutes."]}}